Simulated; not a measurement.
{"formula": "Li2B6O9F2", "space_group": "Cc", "property": "point defect", "of": {"defect": "S on F's site", "site": ["F", "4a", 0.1241, 0.054, 0.6004]}, "method": {"name": "r²SCAN supercell at one k-point, searched from several starting structures in PBEsol, corrected for its size, and set against HSE06's band edges", "program": "VASP 6.6.1, with our DFT code for the band edges and the permittivity, and pydefect 0.10.1 for the correction", "known_error": "Twenty-four acceptors' levels were 0.26 eV from measured ones on average, and mostly too deep; formation energies were 0.5 eV off for Schottky and Frenkel pairs, nearly all in halides, and a like calculation of neutral oxygen vacancies was 0.8 eV off."}, "notes": ["Only the nearest neighbours are listed, so longer bonds may be left out.", "The remaining notes are on the crystal's structure and ground state.", "The gap in r²SCAN is typically 20 to 30% too narrow, by our tests."], "caution": "Some of these results are doubtful; see the notes after them.", "structure": {"cell": {"a": 4.817, "b": 16.19, "c": 10.027, "beta": 91.91}, "sites": [["Li", "4a", 0, 0.036, 0], ["Li", "4a", 0.0807, 0.2545, 0.17], ["B", "4a", -0.007, 0.0951, 0.707], ["B", "4a", 0.039, 0.3683, 0.6027], ["B", "4a", 0.2295, 0.2573, 0.4608], ["B", "4a", 0.245, 0.4663, 0.765], ["B", "4a", 0.3429, 0.1634, 0.8754], ["B", "4a", 0.4835, 0.148, 0.3419], ["O", "4a", 0.0235, 0.269, 0.3651], ["O", "4a", 0.1549, 0.4178, 0.868], ["O", "4a", 0.1813, 0.153, 0.7664], ["O", "4a", 0.192, 0.4442, 0.6355], ["O", "4a", 0.2514, 0.3057, 0.5701], ["O", "4a", 0.342, 0.1174, 0.9892], ["O", "4a", 0.3822, 0.1636, 0.2157], ["O", "4a", 0.3951, 0.4656, 0.3027], ["O", "4a", 0.4248, 0.1974, 0.4483], ["F", "4a", 0.1241, 0.054, 0.6004], ["F", "4a", 0.2654, 0.3597, 0.1516]], "relaxed_in": "r²SCAN", "starting_structure": "a calculated one from the Materials Project"}, "values": {"stable_charges": null, "transition_levels": null, "formation_energy_with_fermi_level_at_valence_band_top_eV": null, "formation_energy_with_fermi_level_in_mid_gap_eV": null}, "ground_state": {"method": "r²SCAN", "program": "our DFT code", "energy_above_hull_meV_per_atom": 0, "magnetic_order": "none"}, "notes_on_the_results": {"notes": ["Charges from +3 to −1 were calculated, in a supercell of 114 atoms whose images lie 10.9 Å apart. There, at one mean-value k-point, away from Γ, VASP relaxed 16 defect structures with PBEsol, and then, with r²SCAN, the best at each charge that the defect held. A relaxation stops, often at its first step in the second functional, once it is predicted to gain under 4 meV more in the first or 8 meV in the second, and that gain is counted. One that runs out of steps may have up to 50 meV left. The size correction (after Kumagai and Oba) uses a static permittivity of 4.5 to 4.9 by axis. Of two sites it is on the one that is lowest at a charge of −1, by 0.38 eV in PBEsol. Its other charges were started only there, and on another site its levels may differ.", "The band edges are HSE06's, by our DFT code, 8.1 eV apart. Aligned by the mean electrostatic potential, HSE06's valence-band top lies 0.85 eV below r²SCAN's, and its conduction-band bottom 0.34 eV above r²SCAN's, whose gap is 6.93 eV with the supercell's settings. Unless it is said below, a deep level stays put while those edges move, so its depth changes by that edge's shift.", "The defect's levels aren't settled, since at a charge of +3 the whole cell rearranged. Started from the same rearrangement, the perfect supercell gains nothing that matters in PBEsol, so the rearrangement is the defect's own, and reaches too far for this cell.", "The study goes on without counting those runs of the defect, so none of the numbers below is settled. As the Fermi level rises through the gap, the defect's charge goes from +2 to +1, then 0, then −1. (+2/+1) lies 1.14 eV above the valence-band top and 6.98 eV below the conduction-band bottom. (+1/0) lies 2.19 eV above the valence-band top and 5.92 eV below the conduction-band bottom. (0/−1) lies 4.03 eV above the valence-band top and 4.09 eV below the conduction-band bottom. A missing state could only deepen the acceptor level.", "At a charge of −1, it has 2 B at 1.91 to 2.03 Å and 1 Li at 2.36 Å, where F had 1 B at 1.42 Å and 1 Li at 1.86 Å, and lies 0.8 Å off the site, and one Li atom has moved 1.1 Å towards the defect's site. At a charge of 0, with one unpaired electron and 84% of the atoms' spin on one S, it has 1 B at 1.92 Å and 1 Li at 2.40 Å, where F had 1 B at 1.42 Å and 1 Li at 1.86 Å, and lies 0.6 Å off the site, and one O atom has moved 0.7 Å away from the defect's site. At a charge of +1, it has 1 O at 1.83 Å and 1 B at 1.99 Å, where F had 1 B at 1.42 Å and 1 Li at 1.86 Å (of which 1 Li is now 2.48 Å away), and lies 0.6 Å off the site, and one O atom has moved 1.0 Å towards the defect's site. At a charge of +2, with one unpaired electron and 76% of the atoms' spin on one S, it has 1 O at 1.68 Å, where F had 1 B at 1.42 Å and 1 Li at 1.86 Å (of which 1 Li is now 2.75 Å away and 1 B is now 2.53 Å away), and lies 0.8 Å off the site, and one O atom has moved 1.0 Å towards the defect's site.", "Formation energy, not settled: 1.83 eV with the Fermi level in mid-gap (−1.47 eV at the valence-band top and −2.23 eV at the conduction-band bottom), under the conditions of growth that favour the defect most, with chemical potentials, counted from the elements at 0 K, of 0.00 eV for S and −3.88 eV for F, in equilibrium with elemental S, solid LiF from the Materials Project, solid BS₂ and solid LiB₃O₅ from the Materials Project. Where the energy is below zero, the defect would form until it had moved the Fermi level.", "At a charge of 0 the defect can capture an electron from the conduction-band bottom, which frees 4.09 eV. Its luminescence isn't settled, since its levels aren't, so these numbers are only for information. The atoms then move, by 7.9 amu^½ Å in mass-weighted distance, and give 1.48 eV to phonons, so the emission peaks at 2.61 eV. Of that relaxation, 0.48 eV is the correction for the cell's size, mostly for the ions' polarisation beyond it. The motion and its forces are only those within the cell. By the forces that set off that motion, the phonons' mean energy is 77 meV, and so the Huang–Rhys factor is 19. That makes the band 0.80 eV wide at half its height in the cold, and 0.84 eV at 300 K. The two states' parabolas cross 1.2 eV up, which is the classical barrier to capture without light. Any error in HSE06's gap passes into these energies.", "At a charge of +3 at least one starting structure didn't settle, or rearranged the whole cell, and is left out.", "These further numbers aren't settled. Another state at a charge of +3 isn't counted, since the whole cell rearranged. If it is counted, then by r²SCAN's own states, at +3, +2, +1, 0 and −1, (+3/+1) lies 1.55 eV above the valence-band top."]}, "run_times": {"this_property": ["Our DFT code, r²SCAN single point (38 atoms, 30 k-points): 26 s on 4 vCPUs (Intel Xeon).", "Our DFT code, HSE06 single point with band energies (38 atoms, 20 k-points, bands at 1 k-point): 94 s on 16 vCPUs (AMD EPYC).", "Our DFT code, r²SCAN single point with band energies (38 atoms, 48 k-points, bands at 4 k-points): 9 s on 16 vCPUs (AMD EPYC).", "Our DFT code, r²SCAN DFPT Γ-point phonons, permittivity and Born charges with their ground state (38 atoms, 30 k-points, further k-points of its own for the field's response): 99 s on 16 vCPUs (AMD EPYC).", "pydefect, finite-size charge corrections, 21 runs: 2 to 4 s each on 4 vCPUs, summing to 51 s.", "Its runs, timed or not, include those on the perfect crystal, and any on an element, but not those behind its hull of competing phases."]}}